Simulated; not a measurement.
{"formula": "TiRh2", "space_group": "Cmmm", "property": "Bader charges", "method": {"name": "r²SCAN, with Bader's analysis of the density", "program": "our DFT code", "known_error": "In our tests on over 100 crystals, our DFT code's and VASP's mean charges of an element differed by 0.01 e in the median, and by about 0.3 e at most, in perchlorates, where our DFT code's match a calculation with all the electrons."}, "notes": ["Sites are numbered by element in the order of the structure's list, and are given only where an element's atoms differ by 0.05 e or more.", "A Bader charge is not an oxidation state: in a salt it's usually smaller, and in an alloy it also counts how the atoms share the space.", "Our own script averages the atoms' charges, and gives any maximum of the density on a bond between two like atoms of a non-metal or metalloid to those atoms.", "Electrons between the atoms, as in an electride, count as an atom's unless the density has a maximum there."], "caution": "The crystal's structure or ground state is in some doubt; see the notes after the results.", "values": {"mean_charges_e": {"Ti": 1.5, "Rh": -0.75}, "charges_of_unlike_sites_e": {"Rh1": -0.56, "Rh2": -0.63, "Rh3": -0.91}, "mean_basin_volumes_Å3": {"Ti": 9.3, "Rh": 16.7}}, "structure": {"cell": {"a": 3.852, "b": 11.913, "c": 3.722}, "sites": [["Ti", "4i", 0, 0.3472, 0], ["Rh", "2a", 0, 0, 0], ["Rh", "2c", 0.5, 0, 0.5], ["Rh", "4j", 0, 0.167, 0.5]], "relaxed_in": "r²SCAN", "starting_structure": "a calculated one from the Alexandria database"}, "ground_state": {"method": "r²SCAN", "program": "our DFT code", "energy_above_hull_meV_per_atom": 28, "magnetic_order": "none"}, "notes_on_the_results": {"notes": ["The remaining notes are on the crystal's structure and ground state.", "The crystal lies 28 meV per atom above another structure of this formula, one from OQMD in space group Pnma."]}, "run_times": {"this_property": ["Our DFT code, r²SCAN single point with Bader charges (6 atoms, 972 k-points): 33 s on 4 vCPUs (Intel Xeon)."]}}